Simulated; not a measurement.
{"material": "amorphous SiO₂/largely crystalline HfO₂ with an oxide layer of 50% Ge and 50% Lu", "family": "dipole layers between amorphous silica and largely crystalline hafnia", "design": {"dopant": "Ge", "codopant": "Lu", "share": 50}, "added_cations_1e14_per_cm2": {"Ge": 3.63, "Lu": 3.63}, "method": "Learned potentials made this structure. NEP89 quenched the two films, and PET-MAD relaxed them, and then, with every mass set to 25 u, melted the middle of the stack at 5000 K, held it at 3200 K for 4.5 ps, cooled it to 1400 K in 9 ps and then to 100 K, and relaxed it. r²SCAN at 500 eV (PAW, Γ point, dipole correction) then relaxed it for up to 12 steps, towards 0.12 eV/Å. Atoms tagged 0 stayed where the potentials put them, and those tagged 2 moved as one body. The undoped stacks' and crystalline oxides' values were calculated beforehand in the DFT code, with the same PAW files. A threshold shift is the vacuum step of a blank, which is the same stack with a layer of HfO₂, less this stack's.", "check_against_measurements": "This method missed its check: for six elements, differences between mean shifts were 0.32 V off, where 0.25 was allowed and predicting no change gives 0.44. That supports a large change's direction, and not its size. The other quantities are unchecked. No measured shift was compared for Ge. No measured shift was compared for Lu.", "limits": "There is no silicon channel, gate metal or fixed charge, and the layer was put at the interface by hand. The potentials have no explicit long-range electrostatics. PET-MAD's energies favour large dipoles more than r²SCAN's do, so it probably exaggerates differences between layers. The slab's free faces can set its gap. The melt's height is fixed by an assumed volume for each oxide, which the added thickness mostly repeats.", "note": "This is one small glass. Its step scatters from glass to glass by 0.6 to 1.2 V, depending on the layer, so only the mean of many is a prediction. A state's shares are as the DFT code divides it among the atoms, and another division would give other shares.", "zero_of_the_shifts": "The blank only adds HfO₂ to HfO₂, which should shift nothing, yet its vacuum step lies 0.26 ± 0.05 V from that of the stack with no layer, for an unknown cause. So the zero of these shifts is unsure by about that much, and those from the blank were mostly more negative than the measured ones. This layer's mean shift is negative from the blank and positive from the stack with no layer, so the calculation doesn't show which way it moves a threshold.", "threshold_shift_of_all_cells_V": {"mean": -0.124, "standard_error": 0.075, "cells": 124, "mean_from_the_stack_with_no_layer": 0.142}, "r2SCAN": {"vacuum_step_hafnia_less_silica_eV": -1.858, "slab_gap_eV": 4.084, "highest_filled_state_shares": {"Si": 0.02, "O": 0.93, "Hf": 0.0, "Lu": 0.04, "Ge": 0.01}, "lowest_empty_state_shares": {"Si": 0.0, "O": 0.4, "Hf": 0.6, "Lu": 0.0, "Ge": 0.0}, "threshold_shift_V": 0.026, "largest_force_left_eV_per_angstrom": 0.707, "dopants": {"Ge": {"effective_coordination_number": 3.92, "oxygen_bond_angstrom": 1.747, "share_of_its_oxygens_on_Si": 0.47, "share_of_its_oxygens_on_Hf": 0.4}, "Lu": {"effective_coordination_number": 5.35, "oxygen_bond_angstrom": 2.212, "share_of_its_oxygens_on_Si": 0.41, "share_of_its_oxygens_on_Hf": 0.47}}, "Si_O_Si_bridges": 40, "oxygens_on_one_Si": 16, "O_O_bonds": 0}, "structure_from_the_learned_potentials": {"cell_angstrom": [10.5, 10.5, 29.0], "elements": "Si O O O O Si O Si O O O O O O O O Si O O O O Si Si O Si Si Si Si O O O O O O O O O Si O O O Si Si O O O Si O Si Si Si Si O O Si O O O O O O O Si Si O O Si Si O Si O O Hf O O O Hf O O Hf O Hf Hf Hf O O O Hf Hf Hf O O O O O O O O O O O Hf O Hf Hf O O O Hf Hf O Hf O Hf O O O O O Hf Hf O O O O O Hf O O O O Hf Hf O Hf O O O O O O O Hf Hf O O O O O O Lu O O Ge Lu O Ge Lu O Ge Lu O O Ge O O", "tags": "1111100110011010000000000111011101111111110010011001101101101011000000012121111111212112121212121221222211211111112122222122211122122111222212221111111111111111111111", "positions_angstrom": [[1.261, 10.041, 11.428], [3.083, 4.181, 14.159], [8.796, 1.747, 11.264], [1.315, 5.598, 12.396], [4.266, 0.493, 10.184], [8.188, 0.898, 6.73], [1.486, 5.811, 5.081], [4.982, 1.809, 10.883], [9.812, 6.466, 10.883], [5.612, 6.841, 7.077], [10.018, 4.666, 8.34], [8.186, 3.558, 9.658], [9.069, 1.049, 18.202], [2.063, 1.444, 7.701], [8.836, 8.98, 10.207], [3.98, 1.221, 5.752], [5.26, 0.381, 6.323], [0.76, 6.857, 7.396], [5.217, 0.581, 7.923], [10.128, 4.132, 5.834], [8.543, 2.496, 7.056], [6.962, 6.324, 7.876], [1.515, 7.2, 5.99], [6.756, 0.891, 5.918], [4.861, 9.972, 9.032], [0.509, 5.369, 11.01], [9.501, 2.739, 10.191], [6.882, 1.815, 15.326], [9.312, 0.175, 5.755], [5.725, 2.826, 9.831], [6.474, 4.586, 11.679], [9.781, 7.5, 14.951], [3.102, 7.544, 6.204], [9.26, 0.012, 13.375], [9.45, 4.858, 14.674], [2.52, 9.892, 12.443], [6.251, 9.365, 9.632], [2.692, 0.113, 13.91], [1.585, 10.263, 9.843], [10.375, 1.781, 9.149], [6.473, 5.459, 9.195], [9.659, 3.265, 14.841], [1.259, 4.335, 5.794], [4.125, 8.691, 8.338], [1.489, 5.64, 9.72], [7.865, 5.227, 7.01], [2.407, 1.551, 6.07], [8.317, 7.781, 12.515], [9.633, 6.07, 15.724], [0.943, 5.465, 8.217], [9.067, 4.085, 7.089], [7.743, 9.155, 9.041], [9.822, 2.616, 13.412], [0.387, 9.993, 7.62], [9.431, 7.986, 11.363], [2.138, 1.644, 13.82], [1.448, 0.438, 5.374], [6.551, 1.59, 16.889], [8.901, 4.382, 18.238], [7.754, 7.709, 8.309], [10.465, 3.844, 10.915], [8.077, 10.421, 8.075], [6.717, 4.107, 10.112], [9.69, 1.261, 12.532], [0.643, 8.482, 5.437], [5.111, 9.277, 5.998], [0.287, 9.986, 5.997], [4.492, 8.036, 6.882], [2.027, 2.975, 5.337], [0.948, 0.635, 8.621], [1.867, 4.512, 7.297], [0.598, 0.945, 11.818], [8.558, 9.683, 22.381], [0.878, 8.321, 17.926], [4.677, 9.676, 23.867], [5.711, 8.967, 12.485], [10.297, 1.013, 19.761], [6.093, 5.415, 14.412], [3.924, 2.607, 20.106], [5.098, 3.974, 13.13], [0.447, 5.994, 16.671], [4.754, 7.838, 19.731], [0.724, 0.921, 23.478], [2.255, 9.673, 18.679], [7.443, 0.934, 22.098], [8.763, 6.089, 20.287], [8.433, 7.878, 18.566], [5.975, 0.929, 23.491], [7.528, 5.984, 18.55], [3.315, 6.167, 22.387], [0.869, 9.646, 20.124], [1.868, 9.669, 23.905], [6.355, 4.08, 18.693], [4.678, 6.17, 23.869], [6.021, 6.287, 19.914], [1.87, 6.166, 23.906], [1.925, 9.88, 15.108], [7.123, 6.182, 23.919], [1.873, 2.668, 23.905], [0.707, 6.175, 19.653], [4.728, 4.426, 21.903], [0.726, 7.92, 23.482], [4.724, 0.924, 21.906], [0.725, 4.419, 23.481], [2.615, 2.428, 18.326], [4.112, 2.788, 11.839], [4.681, 2.678, 23.86], [3.739, 0.694, 18.311], [7.724, 2.609, 18.229], [10.091, 7.97, 19.725], [6.761, 1.328, 19.42], [4.995, 0.691, 19.832], [6.065, 1.191, 11.947], [10.113, 4.432, 19.845], [9.97, 0.933, 21.894], [5.948, 9.386, 19.182], [9.975, 7.928, 21.898], [4.728, 7.919, 21.909], [9.928, 9.683, 23.852], [5.974, 4.429, 23.493], [8.561, 6.182, 22.387], [3.486, 6.204, 20.244], [7.446, 7.931, 22.101], [7.124, 2.68, 23.913], [7.12, 9.68, 23.91], [8.881, 9.797, 20.166], [4.71, 4.574, 19.753], [3.598, 9.59, 20.318], [2.197, 0.919, 22.09], [9.929, 6.177, 23.86], [8.913, 2.691, 20.249], [8.559, 2.683, 22.382], [3.314, 9.67, 22.388], [1.233, 0.87, 18.255], [7.776, 9.891, 18.322], [8.134, 6.11, 16.449], [9.972, 4.431, 21.897], [2.201, 7.918, 22.097], [7.445, 4.436, 22.102], [2.197, 4.418, 22.092], [6.89, 0.4, 14.473], [9.931, 2.679, 23.854], [5.976, 7.926, 23.496], [3.313, 2.671, 22.383], [3.061, 2.553, 16.432], [2.47, 6.874, 14.759], [5.91, 2.759, 14.474], [8.244, 9.554, 16.529], [4.231, 5.89, 12.607], [3.259, 4.438, 18.348], [6.272, 7.02, 12.726], [5.842, 6.55, 17.348], [0.355, 8.715, 11.716], [2.692, 5.824, 13.438], [1.124, 8.119, 15.707], [4.278, 0.219, 14.191], [5.674, 0.016, 13.18], [8.318, 9.091, 14.51], [6.533, 7.886, 14.735], [2.183, 2.874, 15.009], [2.122, 6.245, 18.14], [3.427, 7.988, 18.215], [8.376, 2.582, 15.613], [6.468, 6.48, 15.734], [0.968, 2.962, 19.554], [0.56, 3.119, 15.663]]}, "structure_after_r2SCAN": {"cell_angstrom": [10.5, 10.5, 29.0], "elements": "Si O O O O Si O Si O O O O O O O O Si O O O O Si Si O Si Si Si Si O O O O O O O O O Si O O O Si Si O O O Si O Si Si Si Si O O Si O O O O O O O Si Si O O Si Si O Si O O Hf O O O Hf O O Hf O Hf Hf Hf O O O Hf Hf Hf O O O O O O O O O O O Hf O Hf Hf O O O Hf Hf O Hf O Hf O O O O O Hf Hf O O O O O Hf O O O O Hf Hf O Hf O O O O O O O Hf Hf O O O O O O Lu O O Ge Lu O Ge Lu O Ge Lu O O Ge O O", "tags": "1111100110011010000000000111011101111111110010011001101101101011000000012121111111212112121212121221222211211111112122222122211122122111222212221111111111111111111111", "positions_angstrom": [[1.227, 9.842, 11.342], [3.007, 4.07, 14.166], [8.737, 1.681, 11.098], [1.283, 5.61, 12.427], [4.266, 0.479, 10.188], [8.188, 0.898, 6.73], [1.486, 5.811, 5.081], [5.006, 1.772, 10.882], [9.791, 6.357, 10.78], [5.612, 6.841, 7.077], [10.018, 4.666, 8.34], [8.205, 3.636, 9.708], [9.627, 0.643, 17.859], [2.063, 1.444, 7.701], [8.861, 8.932, 10.175], [3.98, 1.221, 5.752], [5.26, 0.381, 6.323], [0.76, 6.857, 7.396], [5.217, 0.581, 7.923], [10.128, 4.132, 5.834], [8.543, 2.496, 7.056], [6.962, 6.324, 7.876], [1.515, 7.2, 5.99], [6.756, 0.891, 5.918], [4.861, 9.972, 9.032], [0.515, 5.323, 11.013], [9.512, 2.751, 10.173], [6.859, 1.67, 15.368], [9.312, 0.175, 5.755], [5.753, 2.812, 9.857], [6.394, 4.583, 11.702], [9.662, 7.11, 14.492], [3.102, 7.544, 6.204], [8.822, -0.412, 12.79], [9.461, 4.478, 14.366], [2.561, 9.713, 12.257], [6.255, 9.374, 9.635], [2.718, -0.077, 13.722], [1.573, 10.197, 9.796], [10.407, 1.806, 9.138], [6.456, 5.466, 9.202], [9.642, 2.93, 14.751], [1.259, 4.335, 5.794], [4.125, 8.691, 8.338], [1.505, 5.584, 9.727], [7.865, 5.227, 7.01], [2.407, 1.551, 6.07], [8.203, 7.507, 12.354], [9.635, 5.748, 15.349], [0.943, 5.465, 8.217], [9.067, 4.085, 7.089], [7.747, 9.153, 9.038], [9.554, 2.037, 13.47], [0.387, 9.993, 7.62], [9.377, 7.857, 11.297], [2.149, 1.454, 13.576], [1.448, 0.438, 5.374], [6.644, 1.328, 16.926], [9.451, 3.962, 17.992], [7.754, 7.709, 8.309], [10.495, 3.776, 10.984], [8.077, 10.421, 8.075], [6.708, 4.122, 10.127], [9.462, 0.919, 12.309], [0.643, 8.482, 5.437], [5.111, 9.277, 5.998], [0.287, 9.986, 5.997], [4.492, 8.036, 6.882], [2.027, 2.975, 5.337], [0.948, 0.635, 8.621], [1.867, 4.512, 7.297], [0.456, 0.658, 11.81], [9.229, 9.24, 22.053], [1.311, 7.978, 17.64], [5.349, 9.233, 23.539], [5.917, 8.878, 12.586], [10.869, 0.57, 19.425], [5.978, 5.234, 14.473], [4.544, 2.195, 19.765], [5.056, 3.866, 13.162], [0.395, 5.785, 16.334], [5.347, 7.337, 19.297], [1.395, 0.478, 23.15], [2.844, 9.23, 18.386], [8.114, 0.491, 21.769], [9.47, 5.674, 19.981], [9.001, 7.416, 18.28], [6.646, 0.486, 23.163], [8.078, 5.531, 18.406], [3.986, 5.724, 22.058], [1.502, 9.172, 19.854], [2.54, 9.226, 23.577], [6.927, 3.694, 18.463], [5.349, 5.727, 23.54], [6.674, 5.847, 19.806], [2.541, 5.723, 23.577], [1.913, 9.665, 14.869], [7.794, 5.739, 23.591], [2.544, 2.224, 23.576], [1.343, 5.708, 19.063], [5.399, 3.983, 21.575], [1.397, 7.476, 23.154], [5.395, 0.481, 21.578], [1.396, 3.976, 23.153], [3.144, 2.017, 18.067], [4.122, 2.716, 11.858], [5.352, 2.235, 23.532], [4.254, 0.275, 17.994], [8.267, 2.191, 18.015], [10.731, 7.478, 19.399], [7.453, 0.756, 19.208], [5.601, 0.24, 19.447], [6.114, 1.156, 11.936], [10.77, 4.023, 19.505], [10.642, 0.49, 21.566], [6.514, 8.934, 18.675], [10.646, 7.484, 21.57], [5.399, 7.475, 21.581], [10.599, 9.239, 23.524], [6.646, 3.986, 23.165], [9.232, 5.739, 22.058], [4.128, 5.791, 19.989], [8.117, 7.487, 21.773], [7.795, 2.237, 23.585], [7.792, 9.237, 23.582], [9.51, 9.351, 19.806], [5.217, 4.18, 19.417], [4.271, 9.124, 19.963], [2.868, 0.476, 21.762], [10.6, 5.734, 23.532], [9.511, 2.26, 19.916], [9.23, 2.24, 22.054], [3.985, 9.227, 22.06], [1.777, 0.421, 17.962], [8.416, 9.418, 18.036], [8.207, 5.692, 16.229], [10.644, 3.988, 21.569], [2.872, 7.474, 21.768], [8.116, 3.993, 21.774], [2.868, 3.975, 21.763], [6.954, 0.265, 14.512], [10.602, 2.236, 23.526], [6.648, 7.483, 23.167], [3.984, 2.227, 22.055], [3.189, 2.206, 16.129], [2.376, 6.712, 14.984], [5.902, 2.601, 14.48], [9.146, 9.12, 16.202], [4.144, 5.845, 12.713], [3.716, 4.089, 17.998], [6.179, 6.869, 12.742], [6.114, 6.228, 17.479], [0.35, 8.504, 11.667], [2.608, 5.753, 13.55], [0.701, 8.16, 15.597], [4.29, 0.087, 14.062], [5.767, -0.039, 13.163], [8.225, 8.829, 14.269], [6.511, 7.671, 14.854], [2.179, 2.606, 14.83], [2.516, 5.895, 17.254], [3.848, 7.51, 17.886], [8.387, 2.427, 15.715], [6.525, 6.223, 15.787], [1.563, 2.482, 19.308], [0.573, 2.821, 15.512]]}, "run_times": ["melt and quench of 2 cells with the learned potential PET-MAD, 64 runs (166 atoms): 2,081 to 5,269 s each on 4 vCPUs (AMD EPYC, Intel Xeon).", "r²SCAN relaxation, 128 runs (166 atoms): 111 to 739 s each on 16 vCPUs (AMD EPYC, Intel Xeon).", "HSE06 single point, 4 runs (166 atoms): 415 to 2,049 s each on 16 vCPUs (AMD EPYC, Intel Xeon)."]}